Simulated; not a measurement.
{"material": "amorphous SiO₂/largely crystalline HfO₂ with an oxide layer of 50% Gd and 50% Ge", "family": "dipole layers between amorphous silica and largely crystalline hafnia", "design": {"dopant": "Ge", "codopant": "Gd", "share": 50}, "added_cations_1e14_per_cm2": {"Gd": 3.63, "Ge": 3.63}, "method": "Learned potentials made this structure. NEP89 quenched the two films, and PET-MAD relaxed them, and then, with every mass set to 25 u, melted the middle of the stack at 5000 K, held it at 3200 K for 4.5 ps, cooled it to 1400 K in 9 ps and then to 100 K, and relaxed it. r²SCAN in VASP at 420 eV (PAW, Γ point, dipole correction) then relaxed it for up to 12 steps, towards 0.12 eV/Å. Atoms tagged 0 stayed where the potentials put them, and those tagged 2 moved as one body. A threshold shift is the vacuum step of a blank, which is the same stack with a layer of HfO₂, less this stack's. The learned potential is poor for open 4f shells, so it melted Y in place of Gd, and only the DFT relaxation tells the two apart. There Gd is trivalent, with its 4f electrons held in the core, so their levels are left out of the gap. Our DFT code has no PAW file of Eu, Gd or Yb with 4f in the core, so VASP calculated these cells. The undoped ones are our DFT code's.", "check_against_measurements": "This method missed its check: for six elements, differences between mean shifts were 0.32 V off, where 0.25 was allowed and predicting no change gives 0.44. That supports a large change's direction, and not its size. The other quantities are unchecked. Measured with Gd alone, in other stacks: about −0.35 V from a cap of unknown dose, though +0.11 V without the gate's silicon overlayer (Caraveo-Frescas et al., Applied Physics Letters, 2012). No measured shift was compared for Ge.", "limits": "There is no silicon channel, gate metal or fixed charge, and the layer was put at the interface by hand. The potentials have no explicit long-range electrostatics. PET-MAD's energies favour large dipoles more than r²SCAN's do, so it probably exaggerates differences between layers. The slab's free faces can set its gap. The melt's height is fixed by an assumed volume for each oxide, which the added thickness mostly repeats.", "note": "This is one small glass. Its step scatters from glass to glass by 0.6 to 1.2 V, depending on the layer, so only the mean of many is a prediction. A state's shares are of its weight inside VASP's PAW spheres, and another division would give other shares.", "zero_of_the_shifts": "The blank only adds HfO₂ to HfO₂, which should shift nothing, yet its vacuum step lies 0.26 ± 0.05 V from that of the stack with no layer, for an unknown cause. So the zero of these shifts is unsure by about that much, and those from the blank were mostly more negative than the measured ones.", "threshold_shift_of_all_cells_V": {"mean": -0.28, "standard_error": 0.069, "cells": 125, "mean_from_the_stack_with_no_layer": -0.024}, "r2SCAN": {"vacuum_step_hafnia_less_silica_eV": -1.259, "slab_gap_eV": 3.743, "highest_filled_state_shares": {"O": 0.91, "Si": 0.0, "Hf": 0.02, "Gd": 0.07, "Ge": 0.0}, "lowest_empty_state_shares": {"O": 0.46, "Si": 0.07, "Hf": 0.04, "Gd": 0.12, "Ge": 0.3}, "threshold_shift_V": -0.163, "largest_force_left_eV_per_angstrom": 0.24, "dopants": {"Gd": {"effective_coordination_number": 4.68, "oxygen_bond_angstrom": 2.266, "share_of_its_oxygens_on_Si": 0.44, "share_of_its_oxygens_on_Hf": 0.5}, "Ge": {"effective_coordination_number": 3.95, "oxygen_bond_angstrom": 1.756, "share_of_its_oxygens_on_Si": 0.5, "share_of_its_oxygens_on_Hf": 0.21}}, "Si_O_Si_bridges": 38, "oxygens_on_one_Si": 20, "O_O_bonds": 0}, "structure_from_the_learned_potentials": {"cell_angstrom": [10.5, 10.5, 29.0], "elements": "O O Si O O O O O O Si Si O Si Si Si O O O Si O O O Si O O O Si Si O O Si O O O Si O Si O O Si O O O O O Si O Si O Si Si O O Si Si Si O O O O O Si O O O O Si Si O O O O Hf Hf O Hf O O Hf O Hf O O Hf Hf O Hf O Hf O O O O O O Hf O O O O O Hf O Hf O O Hf Hf O O Hf O O O O O O O O O Hf O O O O Hf O O Hf Hf Hf O O Hf O Hf Hf O O O O O Hf O Gd O O O Gd Ge O Gd Ge Ge O O O O Gd O O Ge O O O O", "tags": "1000010001111101010001000001111010010001110111011001110010010001001010101112121211112221212222111111221111212121222121221211221211112222222211221111111111111111111111", "positions_angstrom": [[5.256, 4.657, 9.989], [2.27, 1.735, 8.256], [4.449, 5.534, 6.058], [8.019, 7.15, 5.065], [8.524, 3.012, 6.29], [4.832, 8.838, 17.626], [5.318, 6.712, 5.317], [0.569, 9.319, 8.505], [6.514, 10.289, 7.556], [2.838, 0.748, 9.424], [1.34, 9.315, 16.368], [5.898, 8.509, 9.645], [10.254, 2.106, 19.306], [8.527, 7.757, 15.583], [6.81, 8.898, 8.373], [5.95, 4.553, 15.704], [5.598, 1.404, 5.692], [8.34, 9.051, 8.989], [6.651, 0.181, 5.957], [6.735, 7.722, 7.263], [9.37, 0.597, 7.709], [1.237, 7.689, 16.51], [8.494, 4.187, 7.402], [1.124, 5.967, 8.181], [9.398, 8.479, 6.756], [2.342, 7.92, 7.034], [1.857, 1.486, 6.668], [0.126, 4.853, 9.047], [4.151, 1.427, 10.04], [2.632, 9.644, 15.414], [5.982, 4.383, 11.426], [7.057, 4.287, 8.103], [10.424, 1.925, 11.566], [2.818, 5.676, 5.964], [5.484, 4.293, 8.447], [1.753, 0.387, 10.586], [4.62, 2.615, 6.19], [8.17, 0.663, 5.521], [8.886, 5.684, 6.986], [6.066, 9.049, 11.191], [9.899, 4.48, 12.212], [9.495, 6.896, 12.374], [1.88, 10.378, 6.436], [4.894, 8.631, 12.185], [10.203, 9.739, 12.001], [0.502, 3.439, 11.601], [4.791, 5.529, 7.653], [0.713, 0.507, 11.809], [5.121, 4.851, 12.669], [1.972, 9.331, 7.669], [1.638, 6.504, 6.714], [9.609, 5.796, 9.933], [4.51, 1.051, 12.525], [8.995, 5.627, 11.434], [9.27, 1.555, 6.386], [6.573, 7.714, 5.643], [1.637, 3.528, 12.784], [0.367, 1.914, 6.109], [4.869, 4.063, 5.458], [6.183, 2.747, 11.286], [4.868, 2.918, 7.792], [9.285, 6.987, 6.104], [3.149, 9.836, 8.661], [7.465, 5.155, 11.43], [9.59, 3.572, 8.43], [6.321, 9.27, 5.171], [5.323, 1.391, 11.157], [9.541, 9.507, 8.012], [7.237, 2.161, 16.664], [3.066, 2.214, 5.87], [1.003, 4.012, 10.163], [0.346, 6.641, 5.712], [6.928, 1.757, 18.591], [8.212, 4.775, 19.792], [0.86, 3.098, 19.866], [3.172, 0.752, 22.398], [10.147, 0.718, 20.196], [8.422, 9.844, 21.919], [4.987, 9.76, 19.755], [6.67, 7.439, 23.932], [10.254, 6.871, 17.851], [9.606, 6.534, 15.584], [10.032, 5.737, 20.214], [3.944, 0.168, 16.805], [10.171, 6.0, 22.409], [3.168, 4.626, 23.882], [8.425, 3.335, 23.505], [5.183, 0.755, 18.336], [4.923, 8.587, 23.503], [6.77, 0.516, 20.302], [1.423, 7.116, 22.116], [4.92, 1.87, 22.112], [4.922, 7.118, 22.114], [3.169, 9.876, 23.866], [6.948, 7.386, 15.732], [8.577, 9.691, 19.675], [8.887, 3.465, 15.121], [2.159, 9.627, 17.835], [0.486, 4.949, 17.82], [8.775, 8.786, 14.317], [10.17, 7.438, 23.932], [3.172, 5.999, 22.409], [3.589, 8.253, 19.723], [1.462, 4.995, 19.736], [3.152, 0.185, 20.243], [3.968, 7.066, 15.705], [6.671, 6.002, 22.406], [1.775, 3.345, 17.085], [10.175, 2.185, 23.925], [6.568, 2.387, 14.023], [8.422, 8.59, 23.504], [8.766, 2.84, 19.321], [8.427, 4.594, 21.926], [1.426, 1.87, 22.107], [1.417, 9.842, 21.918], [3.641, 2.664, 14.376], [6.674, 9.882, 23.875], [10.233, 8.578, 19.382], [4.927, 9.843, 21.92], [10.176, 4.628, 23.883], [1.801, 9.112, 19.868], [3.172, 2.182, 23.932], [3.071, 4.16, 18.534], [3.213, 5.746, 20.432], [4.917, 4.592, 21.926], [4.921, 3.335, 23.507], [0.87, 2.396, 15.274], [6.672, 4.629, 23.877], [3.367, 7.406, 17.59], [4.804, 4.836, 19.627], [6.7, 7.329, 17.717], [4.986, 6.223, 18.161], [8.42, 7.119, 22.114], [10.174, 0.751, 22.399], [6.672, 2.188, 23.928], [1.422, 8.586, 23.503], [6.672, 0.753, 22.4], [3.174, 7.436, 23.935], [10.171, 9.88, 23.874], [8.423, 1.87, 22.112], [6.87, 8.604, 19.31], [0.213, 1.988, 17.748], [1.424, 3.334, 23.505], [1.422, 4.59, 21.924], [3.565, 8.296, 13.878], [0.05, 10.107, 16.005], [6.581, 5.837, 20.324], [8.732, 8.286, 17.147], [4.148, 5.074, 14.598], [1.969, 2.216, 13.97], [8.429, 0.416, 18.155], [0.652, 5.525, 14.314], [5.052, 1.585, 14.074], [7.183, 3.421, 15.37], [5.052, 0.246, 15.168], [3.048, 1.846, 16.914], [2.311, 6.611, 13.573], [6.316, 0.154, 10.94], [9.421, 1.423, 16.126], [6.33, 3.547, 19.27], [2.18, 4.64, 15.613], [8.997, 8.588, 12.592], [8.217, 6.003, 18.19], [1.625, 7.028, 18.872], [7.51, 8.539, 11.761], [1.619, 0.683, 13.17]]}, "structure_after_r2SCAN": {"cell_angstrom": [10.5, 10.5, 29.0], "elements": "O O Si O O O O O O Si Si O Si Si Si O O O Si O O O Si O O O Si Si O O Si O O O Si O Si O O Si O O O O O Si O Si O Si Si O O Si Si Si O O O O O Si O O O O Si Si O O O O Hf Hf O Hf O O Hf O Hf O O Hf Hf O Hf O Hf O O O O O O Hf O O O O O Hf O Hf O O Hf Hf O O Hf O O O O O O O O O Hf O O O O Hf O O Hf Hf Hf O O Hf O Hf Hf O O O O O Hf O Gd O O O Gd Ge O Gd Ge Ge O O O O Gd O O Ge O O O O", "tags": "1000010001111101010001000001111010010001110111011001110010010001001010101112121211112221212222111111221111212121222121221211221211112222222211221111111111111111111111", "positions_angstrom": [[5.267, 4.668, 9.98], [2.27, 1.735, 8.256], [4.449, 5.534, 6.058], [8.019, 7.15, 5.065], [8.524, 3.012, 6.29], [5.003, 9.138, 17.555], [5.318, 6.712, 5.317], [0.569, 9.319, 8.505], [6.514, 10.289, 7.556], [2.878, 0.76, 9.416], [1.546, 9.65, 16.337], [5.909, 8.512, 9.649], [10.493, 2.385, 19.171], [8.717, 8.037, 15.614], [6.81, 8.898, 8.373], [6.078, 4.859, 15.639], [5.598, 1.404, 5.692], [8.34, 9.049, 8.986], [6.651, 0.181, 5.957], [6.735, 7.722, 7.263], [9.37, 0.597, 7.709], [1.469, 8.028, 16.496], [8.494, 4.187, 7.402], [1.124, 5.967, 8.181], [9.398, 8.479, 6.756], [2.342, 7.92, 7.034], [1.857, 1.486, 6.668], [0.134, 4.859, 9.032], [4.191, 1.425, 10.048], [2.846, 9.988, 15.388], [6.048, 4.398, 11.388], [7.057, 4.287, 8.103], [10.478, 1.966, 11.582], [2.818, 5.676, 5.964], [5.484, 4.293, 8.447], [1.794, 0.417, 10.572], [4.62, 2.615, 6.19], [8.17, 0.663, 5.521], [8.886, 5.684, 6.986], [6.093, 9.083, 11.182], [9.977, 4.525, 12.172], [9.494, 6.936, 12.37], [1.88, 10.378, 6.436], [4.899, 8.708, 12.164], [10.275, 9.785, 11.976], [0.574, 3.476, 11.569], [4.791, 5.529, 7.653], [0.778, 0.557, 11.806], [5.184, 4.837, 12.629], [1.972, 9.331, 7.669], [1.638, 6.504, 6.714], [9.636, 5.818, 9.911], [4.69, 1.17, 12.556], [9.039, 5.662, 11.42], [9.27, 1.555, 6.386], [6.573, 7.714, 5.643], [1.767, 3.558, 12.674], [0.367, 1.914, 6.109], [4.869, 4.063, 5.458], [6.292, 2.772, 11.196], [4.868, 2.918, 7.792], [9.285, 6.987, 6.104], [3.149, 9.836, 8.661], [7.514, 5.183, 11.404], [9.59, 3.572, 8.43], [6.321, 9.27, 5.171], [5.408, 1.428, 11.12], [9.541, 9.507, 8.012], [7.465, 2.579, 16.613], [3.066, 2.214, 5.87], [1.037, 4.021, 10.112], [0.346, 6.641, 5.712], [7.153, 2.064, 18.504], [8.456, 5.047, 19.696], [1.194, 3.356, 19.599], [3.434, 1.031, 22.267], [10.394, 1.012, 20.076], [8.684, 10.122, 21.788], [5.218, 10.052, 19.661], [6.932, 7.717, 23.802], [10.498, 7.168, 17.798], [9.827, 6.843, 15.634], [10.295, 5.995, 20.118], [4.186, 0.458, 16.75], [10.433, 6.278, 22.278], [3.43, 4.904, 23.752], [8.687, 3.614, 23.375], [5.432, 1.053, 18.259], [5.185, 8.865, 23.372], [7.037, 0.816, 20.192], [1.685, 7.394, 21.986], [5.182, 2.149, 21.981], [5.184, 7.396, 21.984], [3.432, 10.155, 23.735], [7.157, 7.624, 15.782], [8.808, 9.981, 19.533], [9.088, 3.928, 15.006], [2.334, 9.986, 17.799], [0.722, 5.265, 17.732], [8.898, 8.972, 14.271], [10.432, 7.716, 23.801], [3.434, 6.278, 22.278], [3.814, 8.564, 19.651], [1.728, 5.298, 19.627], [3.413, 0.493, 20.149], [4.058, 7.348, 15.614], [6.933, 6.281, 22.275], [1.964, 3.563, 17.086], [10.438, 2.464, 23.795], [6.801, 2.682, 13.962], [8.684, 8.868, 23.373], [9.026, 3.139, 19.246], [8.689, 4.873, 21.795], [1.688, 2.148, 21.976], [1.679, 10.12, 21.788], [3.786, 2.82, 14.324], [6.936, 10.16, 23.744], [10.477, 8.874, 19.32], [5.189, 10.121, 21.789], [10.438, 4.906, 23.752], [2.035, 9.411, 19.782], [3.434, 2.461, 23.802], [3.326, 4.481, 18.422], [3.48, 6.036, 20.317], [5.179, 4.87, 21.796], [5.183, 3.614, 23.376], [1.022, 2.618, 15.178], [6.934, 4.907, 23.746], [3.579, 7.689, 17.514], [5.04, 5.115, 19.511], [6.932, 7.556, 17.753], [5.197, 6.52, 18.075], [8.682, 7.397, 21.984], [10.436, 1.029, 22.268], [6.934, 2.467, 23.798], [1.684, 8.864, 23.373], [6.934, 1.031, 22.27], [3.436, 7.714, 23.804], [10.433, 10.158, 23.743], [8.685, 2.148, 21.982], [7.091, 8.907, 19.255], [0.36, 2.246, 17.597], [1.686, 3.613, 23.374], [1.684, 4.869, 21.793], [3.421, 8.481, 13.768], [0.229, 10.365, 15.906], [6.828, 6.148, 20.183], [8.936, 8.611, 17.162], [4.214, 5.309, 14.534], [2.139, 2.303, 13.907], [8.635, 0.733, 18.042], [0.605, 5.498, 14.362], [5.284, 1.859, 14.033], [7.375, 3.803, 15.285], [5.371, 0.604, 15.212], [3.242, 2.107, 16.902], [2.266, 6.698, 13.564], [6.375, 0.174, 10.89], [9.548, 1.683, 15.966], [6.591, 3.847, 19.214], [2.315, 4.792, 15.583], [9.043, 8.647, 12.559], [8.484, 6.279, 18.121], [1.871, 7.308, 18.808], [7.531, 8.575, 11.771], [1.726, 0.745, 13.142]]}, "run_times": ["melt and quench of 2 cells with the learned potential PET-MAD, 64 runs (166 atoms): 2,104 to 4,694 s each on 4 vCPUs (AMD EPYC, Intel Xeon).", "r²SCAN relaxation in VASP, 128 runs (166 atoms): 551 to 18,823 s each on 16 vCPUs (AMD EPYC, Intel Xeon).", "HSE06 single point in VASP, 4 runs (166 atoms): 1,430 to 2,333 s each on 16 vCPUs (AMD EPYC, Intel Xeon)."]}